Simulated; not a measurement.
{"formula": "Ba2HgBiP", "space_group": "P2_1/m", "property": "Bader charges", "method": {"name": "r²SCAN+rVV10, with Bader's analysis of the density", "program": "our DFT code", "known_error": "In our tests on over 100 crystals, our DFT code's and VASP's mean charges of an element differed by 0.01 e in the median, and by about 0.3 e at most, in perchlorates, where our DFT code's match a calculation with all the electrons."}, "notes": ["A Bader charge is not an oxidation state: in a salt it's usually smaller, and in an alloy it also counts how the atoms share the space.", "Our own script averages the atoms' charges, and gives any maximum of the density on a bond between two like atoms of a non-metal or metalloid to those atoms.", "The values leave out spin–orbit coupling.", "The remaining notes are on the crystal's structure and ground state.", "The ground state's two gaps alone don't show whether spin–orbit coupling has inverted the bands.", "Without spin–orbit coupling, the gap in r²SCAN+rVV10 of a compound of Pb, Bi or Po can be far wider than the real one, as it is in PbTe and Bi₂Te₃."], "values": {"mean_charges_e": {"Ba": 1.34, "Hg": -0.37, "Bi": -0.92, "P": -1.39}, "mean_basin_volumes_Å3": {"Ba": 30.6, "Hg": 32.2, "Bi": 51.6, "P": 35.7}}, "structure": {"cell": {"a": 7.994, "b": 4.773, "c": 9.859, "beta": 106.17}, "sites": [["Ba", "2e", 0.1948, 0.25, 0.3942], ["Ba", "2e", 0.2301, 0.25, 0.9747], ["Hg", "2e", 0.5205, 0.25, 0.7381], ["Bi", "2e", 0.6972, 0.25, 0.3018], ["P", "2e", 0.8417, 0.25, 0.825]], "relaxed_in": "r²SCAN+rVV10", "starting_structure": "a calculated one from the Alexandria database"}, "ground_state": {"method": "r²SCAN+rVV10", "program": "our DFT code", "energy_above_hull_meV_per_atom": 6, "magnetic_order": "none"}, "run_times": {"this_property": ["Our DFT code, r²SCAN+rVV10 single point with Bader charges (10 atoms, 120 k-points): 10 s on 16 vCPUs (AMD EPYC)."]}}